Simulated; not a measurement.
{"formula": "Pd4Cu5Si", "space_group": "P-1", "property": "electric field gradients and quadrupole couplings", "method": {"name": "r²SCAN", "program": "our DFT code", "known_error": "In our tests on 74 crystals, 83 quadrupole couplings of various elements lay typically 10% from the measured ones, and within 25% four times in five, though small ones can be far off."}, "notes": ["The gradients are for atoms at rest. Vzz is the tensor's principal value of largest size. A coupling is the size of eQVzz/h, for the isotope's tabulated quadrupole moment Q (Stone, IAEA, INDC(NDS)-0833, 2021). A site's number counts its element's sites in the structure's order."], "caution": "Some of these results are doubtful; see the notes after them.", "values": {"sites": {"Pd1": {"Vzz_1e21_V_per_m2": 4.06, "asymmetry": 0.46, "isotope": "105Pd", "quadrupole_coupling_size_MHz": 64.8, "highest_NQR_line_MHz": 18.7}, "Pd2": {"Vzz_1e21_V_per_m2": 4.68, "asymmetry": 0.52, "isotope": "105Pd", "quadrupole_coupling_size_MHz": 74.6, "highest_NQR_line_MHz": 21.4}, "Cu1": {"Vzz_1e21_V_per_m2": 3.87, "asymmetry": 0.5, "Vzz_axis": "at 54° to its shortest bond (to Cu)", "isotope": "63Cu", "quadrupole_coupling_size_MHz": 20.6, "highest_NQR_line_MHz": 10.7}, "Cu2": {"Vzz_1e21_V_per_m2": 1.6, "asymmetry": 0.52, "Vzz_axis": "towards a neighbouring Cu", "isotope": "63Cu", "quadrupole_coupling_size_MHz": 8.5, "highest_NQR_line_MHz": 4.44}, "Cu3": {"Vzz_1e21_V_per_m2": 1.17, "asymmetry": 0.45, "Vzz_axis": "at 28° to its shortest bond (to Cu)", "isotope": "63Cu", "quadrupole_coupling_size_MHz": 6.24, "highest_NQR_line_MHz": 3.22}, "Si": {"Vzz_1e21_V_per_m2": 4.25, "asymmetry": 0.22}}}, "structure": {"cell": {"a": 4.382, "b": 5.248, "c": 6.042, "alpha": 75.79, "beta": 74.54, "gamma": 80.68}, "sites": [["Pd", "2i", 0.1782, 0.7809, 0.6224], ["Pd", "2i", 0.3665, 0.5968, 0.1968], ["Cu", "1a", 0, 0, 0], ["Cu", "2i", 0.2237, 0.2786, 0.6052], ["Cu", "2i", 0.4085, 0.0825, 0.2001], ["Si", "1c", 0, 0.5, 0]], "relaxed_in": "r²SCAN", "starting_structure": "a calculated one from the Alexandria database"}, "ground_state": {"method": "r²SCAN", "program": "our DFT code", "energy_above_hull_meV_per_atom": 32, "magnetic_order": "none"}, "notes_on_the_results": {"notes": ["By Löwdin's projections, Cu1's d orbitals hold 9.77 electrons, and dxy + dx²−y² − (dxz + dyz)/2 − dz² is +0.03, with z along the axis of Vzz; Cu2's d orbitals hold 9.78 electrons, and dxy + dx²−y² − (dxz + dyz)/2 − dz² is +0.01, with z along the axis of Vzz; Cu3's d orbitals hold 9.79 electrons, and dxy + dx²−y² − (dxz + dyz)/2 − dz² is 0.00, with z along the axis of Vzz. These counts move charge from anions to cations, so they compare only between sites with like neighbours, and to about 0.03 electron. A positive imbalance makes Vzz more positive, but uneven p orbitals, which aren't counted, often outweigh it.", "The gradient at Pd1 and Pd2 is what is left of large parts that cancel. In our repeats of gradients over 0.3 × 10²¹ V/m² that passed our other checks, our DFT code's and VASP's sizes differed by over a quarter at 3 of 36 sites of Pd and 12 of 55 of Pt.", "At Pd1, Pd2 and Si, a coarser mesh of k-points may change the gradient by up to a quarter, or by 0.04 × 10²¹ V/m² where it is small."]}, "run_times": {"this_property": ["Our DFT code, r²SCAN single point with electric field gradients, 2 runs (10 atoms): 49 s (1,440 k-points) and 2.0 min (3,276 k-points) on 16 vCPUs (AMD EPYC).", "Our DFT code, r²SCAN single point (10 atoms, 672 k-points): 39 s on 16 vCPUs (AMD EPYC).", "Together these used 56 vCPU-minutes."]}}